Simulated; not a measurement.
{"formula": "NbON", "space_group": "P2_1/c", "property": "Seebeck coefficient against doping and temperature", "of": {"carriers": "electrons"}, "method": {"name": "Boltzmann equation at a constant relaxation time, on HSE06's bands with spin–orbit coupling, as our own script fitted them to its levels and r²SCAN's", "program": "The DFT code and BoltzTraP2 26.3.1"}, "notes": ["BoltzTraP2 interpolated the bands from 374 k-points that symmetry leaves distinct, and misses further points near the edges by about 1 meV.", "Each mass is that of one parabolic band with as many electrons and the same conductivity or Seebeck coefficient.", "The values without an axis are for grains of all orientations side by side. In so low a symmetry the axes are the conductivity's principal ones, which are found anew at each doping and temperature.", "While one sign of carrier conducts, the coefficient depends on how the relaxation time changes with energy, and not on its length. The second set of values has scattering in proportion to the density of states, which in doped crystals missed measurements by more, nearly always falling short, and sometimes had the wrong sign.", "Doping only moves the Fermi level in the static crystal's bands, which is crude at 10²¹ per cm³. Phonon drag and polarons are left out, and whether the crystal can be so doped or so heated isn't calculated.", "The remaining notes are on the crystal's structure and ground state.", "The gap in r²SCAN is typically 20 to 30% too narrow, by our tests."], "caution": "Some of these results are doubtful; see the notes after them.", "structure": {"cell": {"a": 4.982, "b": 5.04, "c": 5.197, "beta": 99.72}, "sites": [["Nb", "4e", 0.2074, 0.0483, 0.2804], ["O", "4e", 0.4394, 0.1782, 0.6503], ["N", "4e", 0.0547, 0.7451, 0.5253]], "relaxed_in": "r²SCAN", "starting_structure": "a measured one from the Crystallography Open Database"}, "values": {"net_doping_per_cm3": [1e+18, 1e+19, 1e+20, 1e+21], "seebeck_coefficient_microvolt_per_K": {"300 K": [-531, -336, -169, -93], "600 K": [-690, -493, -306, -162], "900 K": [-776, -578, -383, -206]}, "seebeck_coefficient_with_scattering_by_density_of_states_microvolt_per_K": {"300 K": [-452, -257, -86, -3], "600 K": [-565, -367, -179, -47], "900 K": [-647, -449, -255, -95]}, "seebeck_coefficient_by_axis_microvolt_per_K": {"best conducting": {"300 K": [-536, -340, -172, -88], "600 K": [-682, -485, -297, -158], "900 K": [-773, -575, -380, -208]}, "second": {"300 K": [-527, -332, -166, -103], "600 K": [-696, -499, -314, -173], "900 K": [-785, -587, -392, -215]}, "third": {"300 K": [-529, -334, -169, -90], "600 K": [-695, -498, -310, -154], "900 K": [-769, -571, -375, -191]}}, "conductivity_over_relaxation_time_1e18_per_ohm_m_s": {"300 K": [0.022, 0.22, 2.0, 16], "600 K": [0.017, 0.17, 1.7, 14], "900 K": [0.014, 0.14, 1.4, 12]}, "conductivity_over_relaxation_time_by_axis_1e18_per_ohm_m_s": {"best conducting": {"300 K": [0.028, 0.28, 2.7, 21], "600 K": [0.022, 0.22, 2.1, 18], "900 K": [0.017, 0.17, 1.7, 15]}, "second": {"300 K": [0.02, 0.2, 1.8, 14], "600 K": [0.016, 0.16, 1.5, 13], "900 K": [0.013, 0.13, 1.3, 12]}, "third": {"300 K": [0.017, 0.17, 1.6, 12], "600 K": [0.014, 0.14, 1.3, 11], "900 K": [0.011, 0.11, 1.1, 9.3]}}, "fermi_level_above_the_conduction_band_bottom_eV": {"300 K": [-0.09, -0.03, 0.05, 0.17], "600 K": [-0.26, -0.14, -0.02, 0.14], "900 K": [-0.47, -0.29, -0.11, 0.09]}, "conductivity_mass_in_electron_masses": {"300 K": [1.3, 1.3, 1.4, 1.8], "600 K": [1.6, 1.6, 1.7, 2.0], "900 K": [2.0, 2.1, 2.1, 2.3]}, "seebeck_mass_in_electron_masses": {"300 K": [1.3, 1.4, 1.6, 3.3], "600 K": [2.3, 2.3, 2.5, 3.4], "900 K": [3.0, 3.0, 3.0, 3.4]}, "highest_power_factor_over_relaxation_time_1e10_W_per_m_K2_s": {"300 K": 14, "600 K": 36, "900 K": 52}, "doping_at_that_power_factor_per_cm3": {"300 K": 1e+21, "600 K": 1e+21, "900 K": 1e+21}, "seebeck_coefficient_at_that_power_factor_microvolt_per_K": {"300 K": -93, "600 K": -162, "900 K": -206}, "with_a_coefficient_of_at_least_100_microvolt_per_K": {"highest_power_factor_over_relaxation_time_1e10_W_per_m_K2_s": {"300 K": 12}, "doping_at_that_power_factor_per_cm3": {"300 K": 7e+20}, "seebeck_coefficient_at_that_power_factor_microvolt_per_K": {"300 K": -100}}, "gap_of_these_bands_eV": 2.76}, "ground_state": {"method": "r²SCAN", "program": "dft", "energy_above_hull_meV_per_atom": 0, "magnetic_order": "none"}, "notes_on_the_results": {"notes": ["The bands are r²SCAN's, corrected by a fit to HSE06's own levels at 47 k-points. Near the edges the fit misses a point that is left out of it by about 3 meV, on average.", "The bands have a gap of 2.76 eV, against a gap of 1.99 eV in r²SCAN with spin–orbit coupling.", "Within 0.3 eV of their bottom, the conduction bands have minima at the zone-boundary point k = (0.5, 0, 0) (one valley) and at Γ (one valley, 0.10 eV higher). Here k is in the reciprocal axes of the conventional cell. Valleys with a barrier of under 15 meV between them count as one.", "The highest power factor is sought among the dopings of 10¹⁷ to 10²¹ per cm³ that give the coefficient the carriers' own sign, and leave the Fermi level within 0.5 eV of the gap. At 300, 600 and 900 K it is still rising at one of those limits. At 300 K its coefficient is under 100 μV/K in size, so the carriers' own conduction of heat would leave a poor thermoelectric."], "on_the_method": {"known_error": "In our only tests with gaps over 1 eV in r²SCAN, on three oxides and TiCoSb, whose gaps reach 2.2 eV, it fell short of all 14 measured coefficients, typically by a third."}}, "run_times": {"this_property": ["r²SCAN+SOC single point with band energies, 6 runs (12 atoms, 80 k-points): from 9 s (bands at 14 k-points) to 25 s (bands at 129 k-points) on 16 vCPUs (AMD EPYC), summing to 93 s.", "Gaussian-process model of a hybrid's correction to the bands, 3 runs: 1 s each on 4 vCPUs (AMD EPYC), summing to 3 s.", "HSE06+SOC single point with band energies, 2 runs (12 atoms, 36 k-points, light settings): 76 s (bands at 15 k-points) and 81 s (bands at 18 k-points) on 16 vCPUs (AMD EPYC).", "BoltzTraP2, band interpolation and Boltzmann transport (12 atoms, 10 bands, 374 irreducible k-points): 7 s on 4 vCPUs (AMD EPYC).", "BoltzTraP2, band interpolation and search for valleys (12 atoms, 10 bands, 374 irreducible k-points): 3 s on 4 vCPUs (AMD EPYC).", "Together these used 68 vCPU-minutes."]}}